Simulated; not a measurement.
{"formula": "Ca2Co7", "space_group": "R-3m", "property": "Bader charges", "method": {"name": "r²SCAN, with Bader's analysis of the density", "program": "our DFT code", "known_error": "In our tests on over 100 crystals, our DFT code's and VASP's mean charges of an element differed by 0.01 e in the median, and by about 0.3 e at most, in perchlorates, where our DFT code's match a calculation with all the electrons."}, "notes": ["Sites are numbered by element in the order of the structure's list, and are given only where an element's atoms differ by 0.05 e or more.", "A Bader charge is not an oxidation state: in a salt it's usually smaller, and in an alloy it also counts how the atoms share the space.", "Our own script averages the atoms' charges, and gives any maximum of the density on a bond between two like atoms of a non-metal or metalloid to those atoms.", "Electrons between the atoms, as in an electride, count as an atom's unless the density has a maximum there.", "The remaining notes are on the crystal's structure and ground state.", "r²SCAN puts the magnetic metals Cr, Fe and Co too low in energy beside many of their compounds, so one that has been made can seem unstable, most of all where that element is among its competing phases.", "r²SCAN can give a metal moments that are too large, or that the real one lacks, and can choose the wrong order."], "values": {"mean_charges_e": {"Ca": 1.29, "Co": -0.37}, "charges_of_unlike_sites_e": {"Ca1": 1.24, "Ca2": 1.34, "Co1": -0.62, "Co2": -0.25, "Co3": -0.28, "Co4": -0.29, "Co5": -0.44}, "mean_basin_volumes_Å3": {"Ca": 12.5, "Co": 15.2}}, "structure": {"cell": {"a": 5.093, "c": 35.105}, "sites": [["Ca", "6c", 0, 0, 0.35], ["Ca", "6c", 0, 0, 0.4479], ["Co", "3a", 0, 0, 0], ["Co", "6c", 0, 0, 0.1125], ["Co", "6c", 0, 0, 0.222], ["Co", "9d", 0.5, 0, 0.5], ["Co", "18h", 0.164, 0.836, 0.9418]], "relaxed_in": "r²SCAN", "starting_structure": "a guess, made by putting other elements into another crystal's structure, and relaxing or resizing it with learned potentials"}, "ground_state": {"method": "r²SCAN", "program": "our DFT code", "energy_above_hull_meV_per_atom": 104, "magnetic_order": "ferromagnetic"}, "run_times": {"this_property": ["Our DFT code, r²SCAN single point with Bader charges (18 atoms, 432 k-points, spin-polarised): 1.9 min on 16 vCPUs (Intel Xeon)."]}}